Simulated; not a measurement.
{"formula": "Zn5TeSe4", "space_group": "I-4m2", "property": "point defect", "of": {"defect": "V on Zn's site", "site": ["Zn", "4e", 0, 0, 0.1937]}, "method": {"name": "r²SCAN supercell at one k-point, searched from several starting structures in PBEsol, corrected for its size, and set against HSE06's band edges", "program": "VASP 6.6.1, with our DFT code for the band edges and the permittivity, and pydefect 0.10.1 for the correction", "known_error": "Twenty-nine levels of Ti to Cu, nearly all in tetrahedral semiconductors, were 0.2 eV from measured ones on average, but both in gaps of over 3.5 eV were 0.8 too high; formation energies were 0.5 eV off for Schottky and Frenkel pairs, nearly all in halides, and a like calculation of neutral oxygen vacancies was 0.8 eV off."}, "notes": ["Where V has a partly filled d or f shell, its levels are less sure, since r²SCAN misplaces such a shell.", "Only the nearest neighbours are listed, so longer bonds may be left out.", "The remaining notes are on the crystal's structure and ground state.", "The gap in r²SCAN is typically 20 to 30% too narrow, by our tests.", "With spin–orbit coupling a gap in r²SCAN is usually too narrow, so it needn't be nearer the real one than the gap without."], "caution": "Some of these results are doubtful; see the notes after them.", "structure": {"cell": {"a": 4.078, "c": 28.681}, "sites": [["Zn", "2a", 0, 0, 0], ["Zn", "4e", 0, 0, 0.1937], ["Zn", "4e", 0, 0, 0.4033], ["Te", "2c", 0, 0.5, 0.25], ["Se", "4f", 0, 0.5, 0.0483], ["Se", "4f", 0, 0.5, 0.6451]], "relaxed_in": "r²SCAN", "starting_structure": "a calculated one from the Materials Project"}, "values": {"host_band_gap_eV": 2.07, "stable_charges": [1, 0], "transition_levels": [{"charges": "+1/0", "above_valence_band_eV": 1.06, "below_conduction_band_eV": 1.01}], "formation_energy_with_fermi_level_at_valence_band_top_eV": {"+2": 0.36, "+1": 0.11, "0": 1.17, "-1": 3.66}, "formation_energy_with_fermi_level_in_mid_gap_eV": 1.15, "growth_for_these_energies": {"favours_the_defect": "most", "chemical_potentials_from_elements_at_0_K_eV": {"V": -0.42, "Zn": 0.0}, "in_equilibrium_with": ["the phases into which the crystal would decompose, in its place", "solid ZnSe from the Materials Project", "solid VSe from the Materials Project"]}, "unpaired_electrons": {"+1": 2, "0": 3}, "capture_of_a_carrier": {"charge_before": 0, "captures": "hole", "zero_phonon_line_eV": 1.06, "relaxation_energy_eV": 0.3, "mean_phonon_energy_meV": 21, "huang_rhys_factor": 14.0, "classical_barrier_to_nonradiative_capture_eV": 0.5, "emission_peak_if_radiative_eV": 0.77, "emission_width_at_300_K_eV": 0.3}}, "ground_state": {"method": "r²SCAN", "program": "our DFT code", "energy_above_hull_meV_per_atom": 15, "magnetic_order": "none"}, "notes_on_the_results": {"notes": ["Charges from +3 to −1 were calculated, in a supercell of 90 atoms whose images lie 12.2 Å apart. There, at one mean-value k-point, away from Γ, VASP relaxed 29 defect structures with PBEsol, and then, with r²SCAN, the best at each charge that the defect held. A relaxation stops, often at its first step in the second functional, once it is predicted to gain under 4 meV more in the first or 8 meV in the second, and that gain is counted. One that runs out of steps may have up to 50 meV left. The size correction (after Kumagai and Oba) uses a static permittivity of 9.7 to 9.8 by axis. Of three sites it is on the one that is lowest at a charge of +3, by 0.12 and 0.20 eV in PBEsol. Its other charges were started only there, and on another site its levels may differ.", "Aligned by the mean electrostatic potential, HSE06's valence-band top lies 0.29 eV below r²SCAN's, and its conduction-band bottom 0.21 eV above r²SCAN's, whose gap is 1.57 eV with the supercell's settings. These values leave out spin–orbit coupling, which narrows the ground state's gap by 0.21 eV. Unless it is said below, a deep level stays put while those edges move, so its depth changes by that edge's shift.", "No negative state was found to be stable in the gap (though the crossing (0/−1) lies only 0.42 eV inside the conduction band).", "At a charge of +1, with two unpaired electrons and 89% of the atoms' spin on one V, it has 2 Se at 2.47 Å and 2 Te at 2.64 Å, where Zn had 2 Se at 2.47 Å and 2 Te at 2.60 Å. At a charge of 0, with three unpaired electrons and 93% of the atoms' spin on one V, it has 2 Se at 2.52 Å and 2 Te at 2.69 Å, where Zn had 2 Se at 2.47 Å and 2 Te at 2.60 Å.", "These energies put the crystal 15 meV per atom above its competing phases of other formulas, which is within the functional's error, so it is taken as level with them, which narrows the chemical potentials' range or fixes them.", "At a charge of 0 the defect can capture a hole from the valence-band top, which frees 1.06 eV. The atoms then move, by 3.1 amu^½ Å in mass-weighted distance, and give 0.30 eV to phonons, so the emission peaks at 0.77 eV. Of that relaxation, 0.07 eV is the correction for the cell's size, mostly for the ions' polarisation beyond it. The motion and its forces are only those within the cell. By the forces that set off that motion, the phonons' mean energy is 21 meV, and so the Huang–Rhys factor is 14. That makes the band 0.19 eV wide at half its height in the cold, and 0.30 eV at 300 K. The two states' parabolas cross 0.50 eV up, which is the classical barrier to capture without light. Any error in HSE06's gap passes into these energies. Stiff modes rule the phonons' mean energy, so the Huang–Rhys factor is a lower bound. This isn't the light of a transition within V's own d or f shells, which wasn't calculated. In our tests in GaN, this method's emission peaks were 0.15 to 0.9 eV too low.", "With the Fermi level at the valence-band top, the formation energy is 1.12 eV at a charge of +3. By these runs that charge is never stable, and in a larger cell the defect may not keep it."]}, "run_times": {"this_property": ["Our DFT code, r²SCAN single point (10 atoms, 49 k-points): 7 s on 4 vCPUs (Intel Xeon 6975P-C).", "Our DFT code, HSE06 single point (10 atoms, 49 k-points): 40 s on 16 vCPUs (Intel Xeon).", "Our DFT code, r²SCAN single point with band energies (10 atoms, 81 k-points, bands at 4 k-points): 9 s on 4 vCPUs (Intel Xeon 6975P-C).", "Our DFT code, r²SCAN DFPT Γ-point phonons, permittivity and Born charges with their ground state (10 atoms, 81 k-points, 392-point k-mesh for the density and further k-points of its own for the field's response): 68 s on 16 vCPUs (AMD EPYC).", "pydefect, finite-size charge corrections, 31 runs: 2 to 3 s each on 4 vCPUs, summing to 69 s.", "Its runs, timed or not, include those on the perfect crystal, and any on an element, but not those behind its hull of competing phases."]}}